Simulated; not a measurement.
{"kind": "the pinning of a ferroelectric domain wall by a point defect", "material": "BaTiO₃", "phase": "the tetragonal perovskite (P4mm), whose non-polar parent is cubic", "condition": "a bulk crystal with a and b held at SrTiO₃'s measured lattice constant (doi:10.1007/s002690000103) and c relaxed, as in an epitaxial film", "wall": "180° wall on (100)", "defect": "Nb in place of Ti, with a charge of +1", "site": "at (0.5, 0.5, 0.5) of the non-polar parent's cell", "method": "Plane-wave PAW DFT at 0 K, with no applied field and no zero-point energy, in our DFT code, whose builds are named with the runs below. The main method is r²SCAN+rVV10, on whose forces the structures were relaxed. The periodic cell has 180 sites and two walls, and is 35 Å long. Its vectors are held at the clean cell's, midway through a step. The defect repeats every 7.8 Å along the wall, one to 65 Å², and every energy is for that area. A uniform background balances its charge, with no correction. Its images make a charged sheet, whose field can attract a wall that is more polarisable than a domain. One wall was put at 4 places, 3.9 Å apart. At each, the defect began on its own site, wherever the switching had carried that, and its diffusion wasn't searched. Deep in a domain the defect lies 9.7 Å or more from either wall. Each time DFT relaxed it, the learned potential PET-MAD then relaxed 11 shaken copies, and DFT tried the lowest other forms that it found, and those from the wall's other places, if any. A wall's stated distance leaves out any slide or lean of under a fifth of a step. At its lowest place, the host's moves and any empty site count from a clean cell whose wall lies only about there, which can shift them by 0.1 Å or more. A climbing elastic band joins each place to the next. It began on the clean wall's path, and on another too where PET-MAD found a lower one from other orders of the moving rows. The wall was held flat, so that all the rows of atoms in one plane reverse together, and PET-MAD proposed the band's steps. A wall that moves row by row meets lower barriers. The values in r²SCAN, PBEsol, LDA and HSE06 are single points on the main method's structures, which tend to agree better than separate relaxations would. In one test such points' barriers in the LDA and HSE06 changed by 15 mJ/m² with the cell's length, or about a fifth of a typical 180° wall's. Our DFT code's energies are on a shifted 3×3×1 k-mesh, where the relaxations and the images of the bands had 2×2×1, at a cutoff of 540 eV (510 in HSE06). Its search for lower electronic states was on for each of those points, which were closed shells, without spin.", "numerical_checks": "For 55 cases in AlN, GaN and ZnO, a cell of 1.5 or 2 times the area, with longer columns, changed 54 bindings by 0.012 eV on average (7% of their mean size, and 0.15 eV at most, though some under 0.04 eV rose by half or more), and one by 0.22 eV, or 46% (GaN's N vacancy with a charge of +3, which took another form in the wider cell). But the barrier through the defect, less the clean wall's, fell in 46 of the 47 that have one, on average by about 100% of its mean size, and in nine enough to change its sign. For three defects in PbTiO₃, at 2.25 times the area, those two changes were 27% and 87%. For six at HfO₂'s Pbca wall, at twice the area, they were 7% and 104%, and for a charged vacancy the second changed sign. At another of HfO₂'s (010) walls three bindings fell by 8 to 38%, most for a charged vacancy that had held the wall partway through a step. So barriers, and such bindings, hold only for the cell that is named. Other walls of fluorites, and the niobates, hadn't been compared so. In 16 cases VASP's bindings on the same structures differed by 4% on average. Three times as many shaken copies changed none of 15 defects in AlN, HfO₂ and PbTiO₃ by over 1 meV, but shakes can miss a lower form altogether. Only fluorites can have had such starts, and the method says if they did. ", "series": ["The 180° wall on (100), in BaTiO₃, a bulk crystal with a and b held at SrTiO₃'s measured lattice constant (doi:10.1007/s002690000103) and c relaxed, as in an epitaxial film, with a defect at (0.5, 0.5, 0.5) of the non-polar parent's cell, in a supercell of 180 sites, changing the defect"], "lab_check": "No measured barrier or binding energy was found, nor any directly measured wall energy, so those are unchecked. The check on walls' widths was missed. In the main method PbTiO₃'s 90° wall has a width 2ξ of 3.5 Å, against 10 to 15 Å imaged at room temperature (65 to 77% less), and its energy of 70 mJ/m² is 40% above an estimate from those images (both as quoted in arXiv:cond-mat/0109257). Its 180° wall on SrTiO₃'s lattice goes from −90% to +90% in 1.4 cells, against 2 to 3 (arXiv:2209.01912). BaTiO₃'s 90° wall couldn't be compared, since its unstrained tetragonal phase is unstable at 0 K. PbTiO₃'s c/a is 1.086 in the main method and 1.167 in plain r²SCAN, against 1.064 at room temperature (2 and 10% more; doi:10.1107/S2052520616005114). Fe paired with an oxygen vacancy pins walls more than Nb does, as the hardening of PZT suggests (PMC5458888).", "frame": "The wall lies in the xy plane, with the domain A above it and B below, and a step moves it upwards, so that B grows. From the non-polar parent, A's cations are shifted against its anions towards +x, and B's towards −x, and at a 90° wall both towards +z as well. A row is a line of atoms along x.", "meanings": "The binding energy is how far the lowest of the wall's places lies below the defect deep in the domain that it prefers. It's about zero or negative for a defect that repels the wall. The highest climb is the largest rise from any place to a later one as the wall passes, where steps beyond those calculated are taken to have the clean barrier.", "binding_energy_eV": {"r²SCAN+rVV10": 0.003, "r²SCAN": 0.003, "PBEsol": 0.003, "LDA": 0.003, "HSE06": 0.001}, "energy_deep_in_B_less_that_deep_in_A_eV": {"r²SCAN+rVV10": 0.0, "r²SCAN": 0.0, "PBEsol": -0.001, "LDA": -0.001, "HSE06": -0.001}, "clean_wall's_barrier_eV": {"r²SCAN+rVV10": 0.321, "r²SCAN": 0.337, "PBEsol": 0.335, "LDA": 0.378, "HSE06": 0.435}, "barrier_of_the_step_through_the_defect_upwards_and_downwards_eV": {"r²SCAN+rVV10": [0.245, 0.245], "r²SCAN": [0.258, 0.258], "PBEsol": [0.258, 0.257], "LDA": [0.288, 0.288], "HSE06": [0.335, 0.335]}, "highest_climb_to_pass_the_defect_upwards_and_downwards_eV": {"r²SCAN+rVV10": [0.324, 0.325], "r²SCAN": [0.34, 0.34], "PBEsol": [0.338, 0.339], "LDA": [0.381, 0.382], "HSE06": [0.436, 0.437]}, "agreement": "Every method puts the defect's binding energy to the wall within 0.02 of zero. The methods agree on the sign of the barrier of the step through the defect, as the mean of its two directions, less the clean wall's, and span 24% of the largest value. Every method puts the highest climb to pass the defect, in the harder direction, less the clean wall's barrier within 0.02 of zero.", "as_the_wall_passes": {"states": ["defect deep in A", "wall 5.8 Å below the defect", "top of band 1", "wall 1.9 Å below the defect", "top of band 2", "wall 1.9 Å above the defect", "top of band 3", "wall 5.8 Å above the defect", "defect deep in B"], "energies_eV": {"r²SCAN+rVV10": [0.0, 0.0, 0.309, -0.003, 0.242, -0.003, 0.309, -0.001, 0.0], "r²SCAN": [0.0, 0.0, 0.325, -0.003, 0.255, -0.003, 0.324, -0.001, 0.0], "PBEsol": [0.0, 0.0, 0.323, -0.004, 0.254, -0.003, 0.323, -0.001, -0.001], "LDA": [0.0, -0.001, 0.366, -0.004, 0.285, -0.003, 0.365, -0.001, -0.001], "HSE06": [0.0, -0.001, 0.42, -0.002, 0.334, -0.001, 0.418, -0.002, -0.001]}}, "in_r²SCAN+rVV10": {"clean_wall_energy_mJ_per_m2": 18, "single_domain": {"lattice_Å": {"a": 3.905, "c": 4.159}, "tensile_stress_GPa": {"a": -4.9, "c": 0.0}, "change_of_polarisation_as_the_wall_passes_by_Berry_phases_µC_per_cm2": 86.8}, "deep_in_A": {"Nb in place of Ti": {"distances_to_the_nearest_counter_ions_Å": [1.9, 1.96, 1.96, 1.97, 1.97, 2.22], "Bader_charge": 2.81}, "furthest_move_of_a_host_atom": "Ti, by 0.07 Å"}, "deep_in_B": {"Nb in place of Ti": {"distances_to_the_nearest_counter_ions_Å": [1.9, 1.96, 1.96, 1.97, 1.97, 2.22], "Bader_charge": 2.81}, "furthest_move_of_a_host_atom": "Ti, by 0.07 Å"}, "at_the_lowest_of_the_wall's_places": {"Nb in place of Ti": {"distances_to_the_nearest_counter_ions_Å": [1.91, 1.96, 1.96, 1.97, 1.97, 2.21], "Bader_charge": 2.81}, "furthest_move_of_a_host_atom": "Ti, by 0.07 Å"}}, "from_the_last_filled_level_to_the_first_empty_one_on_the_k-mesh_deep_in_A_deep_in_B_and_at_the_lowest_place_eV": {"r²SCAN+rVV10": [2.5, 2.5, 2.49], "HSE06": [3.58, 3.58, 3.57], "with_the_walls_and_no_defect": {"r²SCAN+rVV10": 2.52, "HSE06": 3.63}}, "structure_in_r²SCAN+rVV10": {"about": "The atoms within 3.9 Å of the defect at the lowest of the wall's places, in Å from it.", "atoms": ["Nb 0.000 0.000 0.000", "O 1.905 0.000 0.005", "O -0.077 0.001 -1.957", "O -0.135 0.001 1.956", "O -0.138 -1.961 -0.003", "O -0.138 1.961 -0.003", "O -2.210 0.001 -0.001", "Ba 2.037 -1.970 -1.987", "Ba 2.037 1.970 -1.987", "Ba 2.088 -1.967 1.985", "Ba 2.089 1.967 1.985", "Ba -2.127 -1.974 1.991", "Ba -2.127 1.975 1.991", "Ba -2.176 -1.972 -1.995", "Ba -2.176 1.972 -1.995"]}, "run_times": ["r²SCAN+rVV10 relaxation of the unit cell in our DFT code, with starts or steps proposed by the learned potential PET-MAD, and its Berry phases, 2 runs (5 atoms): 30 to 33 s each on 8 vCPUs (AMD EPYC).", "r²SCAN+rVV10 relaxations and elastic bands of a clean wall in our DFT code, with starts or steps proposed by the learned potential PET-MAD (45 atoms): 736 s on 8 vCPUs (AMD EPYC).", "r²SCAN+rVV10 single points in our DFT code, with a search for lower electronic states (45 atoms): 212 s on 8 vCPUs (AMD EPYC).", "r²SCAN+rVV10 relaxations and elastic bands of the clean wall in the defect's cell, in our DFT code, with starts or steps proposed by the learned potential PET-MAD (180 atoms): 3,442 s on 16 vCPUs (AMD EPYC).", "r²SCAN+rVV10 relaxations of the defect with the wall at one place, in our DFT code, with starts or steps proposed by the learned potential PET-MAD, 6 runs (180 atoms): 253 to 292 s each on 16 vCPUs (AMD EPYC).", "r²SCAN+rVV10 relaxations in our DFT code, where the defect's forms at the wall's places differed, from each other's: 8 s on 16 vCPUs (AMD EPYC).", "r²SCAN+rVV10 elastic bands of one step of the wall, in our DFT code, with starts or steps proposed by the learned potential PET-MAD, 3 runs (180 atoms): 698 to 1,071 s each on 16 vCPUs (AMD EPYC).", "r²SCAN+rVV10 single points in our DFT code, with a search for lower electronic states, 2 runs (180 atoms): 2,652 to 3,024 s each on 16 vCPUs (Intel Xeon, Intel Xeon 6975P-C).", "r²SCAN single points in our DFT code, with a search for lower electronic states, 2 runs (180 atoms): 2,576 to 3,447 s each on 16 vCPUs (Intel Xeon, Intel Xeon 6975P-C).", "PBEsol single points in our DFT code, with a search for lower electronic states, 2 runs (180 atoms): 904 to 1,127 s each on 16 vCPUs (Intel Xeon, Intel Xeon 6975P-C).", "LDA single points in our DFT code, with a search for lower electronic states, 2 runs (180 atoms): 327 to 917 s each on 16 vCPUs (AMD EPYC, Intel Xeon 6975P-C).", "HSE06 single points in our DFT code, with a search for lower electronic states, 2 runs (180 atoms): 205 to 352 s each on one H100."]}